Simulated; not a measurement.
{"material": "amorphous SiO₂/largely crystalline HfO₂ with an oxide layer of 75% Nb and 25% Te", "family": "dipole layers between amorphous silica and largely crystalline hafnia", "design": {"dopant": "Te", "codopant": "Nb", "share": 75}, "added_cations_1e14_per_cm2": {"Nb": 5.44, "Te": 1.81}, "method": "Learned potentials made this structure. NEP89 quenched the two films, and PET-MAD relaxed them, and then, with every mass set to 25 u, melted the middle of the stack at 5000 K, held it at 3200 K for 4.5 ps, cooled it to 1400 K in 9 ps and then to 100 K, and relaxed it. r²SCAN at 500 eV (PAW, Γ point, dipole correction) then relaxed it for up to 12 steps, towards 0.12 eV/Å. Atoms tagged 0 stayed where the potentials put them, and those tagged 2 moved as one body. The undoped stacks' and crystalline oxides' values were calculated beforehand in the DFT code, with the same PAW files. A threshold shift is the vacuum step of a blank, which is the same stack with a layer of HfO₂, less this stack's.", "check_against_measurements": "This method missed its check: for six elements, differences between mean shifts were 0.32 V off, where 0.25 was allowed and predicting no change gives 0.44. That supports a large change's direction, and not its size. The other quantities are unchecked. No measured shift was compared for Nb. No measured shift was compared for Te.", "limits": "There is no silicon channel, gate metal or fixed charge, and the layer was put at the interface by hand. The potentials have no explicit long-range electrostatics. PET-MAD's energies favour large dipoles more than r²SCAN's do, so it probably exaggerates differences between layers. The slab's free faces can set its gap. The melt's height is fixed by an assumed volume for each oxide, which the added thickness mostly repeats.", "note": "This is one small glass. Its step scatters from glass to glass by 0.6 to 1.2 V, depending on the layer, so only the mean of many is a prediction. A state's shares are as the DFT code divides it among the atoms, and another division would give other shares.", "zero_of_the_shifts": "The blank only adds HfO₂ to HfO₂, which should shift nothing, yet its vacuum step lies 0.26 ± 0.05 V from that of the stack with no layer, for an unknown cause. So the zero of these shifts is unsure by about that much, and those from the blank were mostly more negative than the measured ones.", "threshold_shift_of_all_cells_V": {"mean": -0.487, "standard_error": 0.064, "cells": 126, "mean_from_the_stack_with_no_layer": -0.21}, "r2SCAN": {"vacuum_step_hafnia_less_silica_eV": -1.064, "slab_gap_eV": 2.86, "highest_filled_state_shares": {"O": 0.96, "Si": 0.03, "Hf": 0.01, "Nb": 0.0, "Te": 0.01}, "lowest_empty_state_shares": {"O": 0.32, "Si": 0.0, "Hf": 0.03, "Nb": 0.62, "Te": 0.02}, "threshold_shift_V": -0.507, "largest_force_left_eV_per_angstrom": 0.055, "dopants": {"Nb": {"effective_coordination_number": 5.02, "oxygen_bond_angstrom": 1.929, "share_of_its_oxygens_on_Si": 0.15, "share_of_its_oxygens_on_Hf": 0.67}, "Te": {"effective_coordination_number": 3.25, "oxygen_bond_angstrom": 1.901, "share_of_its_oxygens_on_Si": 0.29, "share_of_its_oxygens_on_Hf": 0.29}}, "Si_O_Si_bridges": 43, "oxygens_on_one_Si": 10, "O_O_bonds": 0}, "structure_from_the_learned_potentials": {"cell_angstrom": [10.5, 10.5, 30.0], "elements": "O Si Si O O Si Si O O Si O O O O O O Si Si O O O O O Si O O O O O Si O O Si Si Si O O O O O Si O Si O O Si O Si O O O O O O Si Si Si O Si O Si O O O O O Si Si Si O O O O O O O Hf O O Hf Hf O Hf O Hf O O Hf O O O Hf O O Hf O Hf O O Hf O O O O Hf O O O Hf Hf O O O Hf O Hf O Hf O O O Hf O Hf O Hf O O O Hf O O Hf O O Hf O Hf O O O Hf O O O O O O O O O Nb Nb O Te Nb Nb Nb O O O O O O Nb O O O Te O O", "tags": "011101101001001000001100111100000101100011010011010001100011010011011000122121121211212112122221111211222212211222212111211221121211122122112122111111111111111111111111111", "positions_angstrom": [[3.617, 1.126, 7.455], [0.447, 3.384, 10.62], [8.125, 0.86, 12.318], [8.407, 0.681, 10.669], [2.63, 7.328, 5.629], [5.13, 7.448, 12.862], [2.708, 3.292, 12.694], [6.095, 4.151, 5.866], [7.081, 8.32, 15.452], [1.507, 3.139, 6.251], [9.418, 0.23, 6.082], [0.582, 4.782, 9.771], [2.141, 4.634, 6.012], [0.182, 6.115, 6.074], [5.93, 2.855, 10.274], [10.441, 2.784, 5.919], [6.279, 2.517, 6.056], [1.749, 6.162, 6.405], [7.219, 9.412, 6.934], [8.988, 1.961, 8.005], [9.904, 3.664, 11.782], [9.363, 1.481, 13.091], [2.459, 2.173, 5.355], [8.832, 9.543, 7.035], [4.26, 7.584, 15.896], [3.715, 9.124, 10.033], [9.138, 7.849, 13.65], [2.252, 10.369, 11.744], [9.32, 8.074, 6.639], [2.61, 7.685, 8.724], [4.846, 8.746, 6.395], [6.202, 2.205, 7.655], [6.778, 5.261, 6.856], [7.702, 8.58, 13.95], [9.443, 6.507, 7.01], [0.058, 1.921, 9.92], [3.994, 8.578, 13.234], [1.699, 2.822, 7.846], [9.465, 6.393, 8.642], [7.808, 2.2, 5.604], [10.159, 6.804, 12.899], [5.062, 7.169, 11.284], [3.26, 8.761, 6.172], [8.4, 3.743, 14.7], [5.09, 1.649, 5.339], [9.194, 1.832, 6.38], [1.958, 3.243, 11.266], [3.441, 0.125, 10.654], [9.324, 9.931, 8.534], [6.662, 7.755, 13.026], [3.969, 6.852, 9.038], [2.619, 8.9, 7.65], [6.53, 4.688, 8.356], [4.752, 6.136, 13.719], [5.455, 2.07, 11.622], [3.077, 2.262, 8.482], [6.088, 8.315, 7.302], [6.265, 6.781, 6.811], [0.16, 6.375, 9.839], [2.652, 4.788, 13.334], [3.602, 1.123, 5.824], [6.79, 1.805, 12.465], [8.343, 5.433, 6.511], [1.749, 6.509, 8.012], [7.758, 10.021, 13.209], [5.645, 10.119, 16.8], [5.746, 3.326, 8.733], [9.326, 0.979, 9.313], [4.823, 7.888, 9.907], [5.972, 8.356, 8.934], [3.092, 10.142, 5.322], [4.138, 3.494, 8.582], [6.937, 0.971, 19.202], [0.319, 7.94, 22.655], [0.368, 9.691, 24.61], [6.777, 9.641, 20.962], [1.734, 9.689, 23.135], [4.333, 8.45, 18.519], [4.284, 6.248, 20.58], [6.983, 2.682, 23.153], [0.308, 8.01, 20.454], [5.572, 0.937, 22.665], [8.075, 2.763, 19.403], [4.142, 2.662, 20.602], [9.574, 4.434, 24.245], [4.039, 4.169, 18.667], [8.427, 9.687, 24.675], [0.253, 4.338, 20.537], [1.342, 3.886, 18.874], [8.094, 4.432, 22.866], [4.213, 0.82, 18.767], [6.983, 6.184, 23.153], [3.17, 9.687, 24.669], [8.428, 6.187, 24.675], [1.734, 2.688, 23.132], [1.566, 10.043, 14.53], [5.372, 7.918, 20.426], [1.77, 0.959, 19.256], [9.043, 4.755, 19.588], [6.986, 9.684, 23.149], [1.557, 9.696, 21.054], [2.84, 2.209, 17.174], [5.613, 2.683, 24.626], [5.567, 4.432, 22.667], [1.733, 6.189, 23.135], [2.849, 7.94, 22.851], [1.038, 6.161, 20.961], [8.097, 7.934, 22.862], [9.573, 7.936, 24.245], [5.25, 4.52, 20.515], [6.806, 6.225, 20.784], [5.568, 7.928, 22.666], [8.427, 2.682, 24.678], [9.575, 0.936, 24.244], [5.614, 6.181, 24.626], [10.055, 3.24, 13.714], [0.317, 4.438, 22.653], [5.449, 0.923, 20.552], [9.522, 2.625, 20.834], [2.88, 1.316, 9.767], [0.37, 2.689, 24.61], [1.772, 1.353, 15.597], [5.722, 2.676, 16.819], [4.316, 4.437, 24.247], [5.612, 9.685, 24.616], [2.83, 9.664, 19.35], [9.162, 7.642, 19.35], [2.851, 0.937, 22.849], [8.528, 2.658, 17.442], [4.316, 7.936, 24.247], [1.501, 8.295, 18.939], [8.438, 10.109, 17.164], [0.226, 0.933, 20.609], [2.847, 4.441, 22.851], [0.369, 6.187, 24.611], [8.137, 9.727, 19.279], [0.322, 0.942, 22.653], [4.317, 0.936, 24.246], [0.759, 0.342, 16.977], [1.56, 2.702, 21.028], [8.1, 0.935, 22.858], [7.818, 6.209, 18.853], [3.17, 2.688, 24.662], [3.17, 6.19, 24.666], [10.407, 2.166, 15.505], [4.256, 2.815, 12.446], [4.855, 0.577, 11.265], [9.492, 0.99, 18.984], [5.91, 6.293, 17.668], [9.916, 6.64, 11.299], [6.804, 8.206, 18.764], [2.186, 9.138, 13.146], [2.708, 2.686, 19.191], [1.39, 7.584, 9.94], [7.967, 5.503, 15.167], [4.639, 1.196, 16.853], [5.584, 8.22, 16.952], [5.279, 4.546, 17.19], [1.749, 2.485, 13.759], [6.581, 4.269, 18.881], [3.641, 4.788, 16.066], [6.673, 2.74, 21.028], [1.112, 7.646, 12.983], [4.24, 9.657, 20.804], [9.496, 1.099, 16.997], [9.554, 9.734, 20.726], [8.5, 5.734, 16.961], [10.247, 5.462, 13.779], [3.149, 6.025, 14.757], [3.78, 0.886, 15.258], [6.216, 4.855, 15.555]]}, "structure_after_r2SCAN": {"cell_angstrom": [10.5, 10.5, 30.0], "elements": "O Si Si O O Si Si O O Si O O O O O O Si Si O O O O O Si O O O O O Si O O Si Si Si O O O O O Si O Si O O Si O Si O O O O O O Si Si Si O Si O Si O O O O O Si Si Si O O O O O O O Hf O O Hf Hf O Hf O Hf O O Hf O O O Hf O O Hf O Hf O O Hf O O O O Hf O O O Hf Hf O O O Hf O Hf O Hf O O O Hf O Hf O Hf O O O Hf O O Hf O O Hf O Hf O O O Hf O O O O O O O O O Nb Nb O Te Nb Nb Nb O O O O O O Nb O O O Te O O", "tags": "011101101001001000001100111100000101100011010011010001100011010011011000122121121211212112122221111211222212211222212111211221121211122122112122111111111111111111111111111", "positions_angstrom": [[3.617, 1.126, 7.455], [0.532, 3.393, 10.575], [8.263, 0.868, 12.3], [8.496, 0.699, 10.657], [2.63, 7.328, 5.629], [5.415, 7.391, 12.814], [2.891, 3.346, 12.609], [6.095, 4.151, 5.866], [7.418, 8.281, 15.374], [1.507, 3.139, 6.251], [9.418, 0.23, 6.082], [0.631, 4.781, 9.71], [2.141, 4.634, 6.012], [0.182, 6.115, 6.074], [6.042, 2.863, 10.246], [10.441, 2.784, 5.919], [6.279, 2.517, 6.056], [1.749, 6.162, 6.405], [7.219, 9.412, 6.934], [8.988, 1.961, 8.005], [10.01, 3.66, 11.757], [9.52, 1.475, 13.058], [2.459, 2.173, 5.355], [8.832, 9.543, 7.035], [4.704, 7.423, 15.896], [3.752, 9.101, 10.08], [9.44, 7.889, 13.588], [2.472, 10.417, 11.845], [9.32, 8.074, 6.639], [2.61, 7.685, 8.724], [4.846, 8.746, 6.395], [6.202, 2.205, 7.655], [6.778, 5.261, 6.856], [7.973, 8.555, 13.857], [9.443, 6.507, 7.01], [0.136, 1.922, 9.879], [4.309, 8.541, 13.238], [1.699, 2.822, 7.846], [9.465, 6.393, 8.642], [7.808, 2.2, 5.604], [10.432, 6.807, 12.85], [5.216, 7.125, 11.246], [3.26, 8.761, 6.172], [8.74, 3.733, 14.739], [5.09, 1.649, 5.339], [9.194, 1.832, 6.38], [2.064, 3.306, 11.214], [3.562, 0.137, 10.652], [9.324, 9.931, 8.534], [6.955, 7.7, 12.924], [3.969, 6.852, 9.038], [2.619, 8.9, 7.65], [6.53, 4.688, 8.356], [5.061, 6.071, 13.658], [5.606, 2.048, 11.578], [3.077, 2.262, 8.482], [6.088, 8.315, 7.302], [6.265, 6.781, 6.811], [0.204, 6.371, 9.797], [2.919, 4.825, 13.276], [3.602, 1.123, 5.824], [6.921, 1.8, 12.458], [8.343, 5.433, 6.511], [1.749, 6.509, 8.012], [7.931, 10.011, 13.16], [5.916, 10.06, 16.652], [5.746, 3.326, 8.733], [9.382, 0.986, 9.295], [4.847, 7.864, 9.912], [5.972, 8.356, 8.934], [3.092, 10.142, 5.322], [4.138, 3.494, 8.582], [7.412, 0.949, 19.111], [0.85, 7.931, 22.555], [0.898, 9.682, 24.51], [7.291, 9.614, 20.868], [2.264, 9.681, 23.035], [4.798, 8.416, 18.48], [4.79, 6.236, 20.535], [7.513, 2.674, 23.053], [0.813, 7.997, 20.345], [6.102, 0.929, 22.565], [8.572, 2.743, 19.323], [4.65, 2.646, 20.516], [10.105, 4.425, 24.145], [4.502, 4.188, 18.618], [8.957, 9.678, 24.575], [0.756, 4.342, 20.428], [1.842, 3.9, 18.771], [8.624, 4.424, 22.767], [4.68, 0.843, 18.661], [7.513, 6.175, 23.053], [3.7, 9.679, 24.569], [8.959, 6.178, 24.575], [2.264, 2.68, 23.032], [1.953, 9.977, 14.582], [5.863, 7.903, 20.35], [2.244, 0.955, 19.175], [9.54, 4.742, 19.481], [7.516, 9.676, 23.049], [2.075, 9.675, 20.955], [3.266, 2.193, 17.095], [6.143, 2.674, 24.526], [6.097, 4.424, 22.567], [2.263, 6.181, 23.035], [3.379, 7.931, 22.751], [1.545, 6.156, 20.852], [8.628, 7.926, 22.762], [10.103, 7.927, 24.145], [5.762, 4.512, 20.433], [7.311, 6.203, 20.682], [6.099, 7.92, 22.566], [8.958, 2.674, 24.578], [10.105, 0.928, 24.144], [6.144, 6.172, 24.526], [10.309, 3.192, 13.664], [0.848, 4.429, 22.554], [5.94, 0.916, 20.454], [10.049, 2.618, 20.731], [2.935, 1.301, 9.77], [0.9, 2.68, 24.511], [2.158, 1.366, 15.525], [6.172, 2.674, 16.725], [4.846, 4.428, 24.147], [6.142, 9.676, 24.516], [3.316, 9.676, 19.268], [9.642, 7.637, 19.266], [3.381, 0.928, 22.749], [9.008, 2.63, 17.365], [4.846, 7.927, 24.147], [1.972, 8.328, 18.815], [8.855, 10.05, 17.088], [0.714, 0.913, 20.515], [3.377, 4.433, 22.751], [0.899, 6.178, 24.512], [8.63, 9.69, 19.216], [0.852, 0.934, 22.553], [4.848, 0.927, 24.146], [1.201, 0.371, 16.939], [2.087, 2.712, 20.92], [8.63, 0.927, 22.758], [8.301, 6.19, 18.765], [3.701, 2.679, 24.562], [3.7, 6.181, 24.566], [10.737, 2.057, 15.393], [4.403, 2.802, 12.363], [5.023, 0.568, 11.162], [9.95, 0.944, 18.912], [6.34, 6.249, 17.7], [10.039, 6.618, 11.29], [7.275, 8.194, 18.65], [2.495, 9.091, 13.158], [3.193, 2.684, 19.126], [1.401, 7.613, 9.914], [8.362, 5.521, 15.085], [5.052, 1.218, 16.716], [6.01, 8.176, 16.91], [5.719, 4.531, 17.126], [1.985, 2.517, 13.693], [7.069, 4.219, 18.777], [4.052, 4.678, 15.98], [7.187, 2.734, 20.934], [1.398, 7.62, 12.903], [4.747, 9.663, 20.716], [9.908, 1.043, 16.922], [10.066, 9.711, 20.657], [8.931, 5.765, 16.852], [10.536, 5.458, 13.729], [3.513, 5.968, 14.758], [4.167, 0.97, 15.117], [6.603, 4.948, 15.491]]}, "run_times": ["melt and quench of 2 cells with the learned potential PET-MAD, 64 runs (171 atoms): 3,088 to 7,959 s each on 4 vCPUs (AMD EPYC, Intel Xeon).", "r²SCAN relaxation, 128 runs (171 atoms): 127 to 1,144 s each on 16 vCPUs (AMD EPYC, Intel Xeon).", "HSE06 single point, 4 runs (171 atoms): 452 to 833 s each on 16 vCPUs (AMD EPYC, Intel Xeon)."]}